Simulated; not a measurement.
{"formula": "MgH2Se2O8", "space_group": "P2_1/c", "property": "orbital make-up of the electronic states", "method": {"name": "r²SCAN, with Löwdin's projections of the states", "program": "our DFT code", "known_error": "In our tests on 61 crystals, our DFT code and VASP agreed within 0.05 eV on a centre and 1 point on a share nine times in ten, but another choice of orbitals often changes a share by 10 to 60% of itself, and typically moves a centre by 0.1 eV, or by 0.3 for an early metal's d and 0.7 for a metal's p."}, "notes": ["Our DFT code projects the states on free atoms' orbitals, made orthogonal by Löwdin's method, and our own script averages over energy, so counts and shares are approximate.", "A shell's centre is the mean energy of the middle 80% of its filled states, over all its element's atoms, and its marks are the means around their 10% and 90% points. Its count includes its share of the bonds, so a formally empty shell has one too.", "Energies are from the valence-band top, and states are counted down to −12 eV. A shell may have gaps between its marks, so its centre is a mean and needn't be a level. Weight in a distant band can pull a mark far out, and the centre too.", "The shares of the highest filled and the lowest empty state are means over any states that are degenerate with them. Those within 0.3 eV can differ, since a flatter band nearby can outweigh that state.", "These states are calculated without spin–orbit coupling, which would split Se 4p.", "The remaining notes are on the crystal's structure and ground state.", "The gap in r²SCAN is typically 20 to 30% too narrow, by our tests."], "caution": "Some of these results are doubtful; see the notes after them.", "structure": {"cell": {"a": 5.096, "b": 8.629, "c": 8.284, "beta": 118.62}, "sites": [["Mg", "2a", 0, 0, 0], ["H", "4e", 0.4318, 0.0111, 0.6408], ["Se", "4e", 0.3322, 0.6819, 0.2806], ["O", "4e", 0.0505, 0.6295, 0.3068], ["O", "4e", 0.3067, 0.6366, 0.7183], ["O", "4e", 0.3118, 0.5856, 0.0928], ["O", "4e", 0.3458, 0.1468, 0.0419]], "relaxed_in": "r²SCAN", "starting_structure": "a measured one from the Crystallography Open Database"}, "values": {"filled_shells": {"H 1s": {"electrons_per_atom": 0.3, "centre_eV": -6.97, "lower_mark_eV": -10.1, "upper_mark_eV": -3.5}, "Se 4p": {"electrons_per_atom": 1.4, "centre_eV": -5.43, "lower_mark_eV": -6.9, "upper_mark_eV": -2.9}, "O 2p": {"electrons_per_atom": 4.9, "centre_eV": -2.31, "lower_mark_eV": -6.4, "upper_mark_eV": -0.4}}, "shares_within_0.3_eV_of_the_valence_band_top_percent": {"O 2p": 99, "the rest": 1}, "shares_within_0.3_eV_of_the_conduction_band_bottom_percent": {"O 2p": 34, "H 1s": 7, "the rest": 59}, "shares_of_the_highest_filled_state_percent": {"O 2p": 99, "the rest": 1}, "shares_of_the_lowest_empty_state_percent": {"O 2p": 31, "H 1s": 7, "the rest": 62}}, "ground_state": {"method": "r²SCAN", "program": "our DFT code", "energy_above_hull_meV_per_atom": 9, "magnetic_order": "none"}, "notes_on_the_results": {"notes": ["What a shell has below the lowest energy that is counted, as in the 2s bands of N, O and F, is left out, so its count can be short. That limit may run through a band here, so the marks and centres of H 1s may depend on it.", "The rest of the states lies in shells that aren't named, such as most elements' outer s, or in no orbital, as between the atoms. At the conduction-band bottom it is so large that the named shells are a poor description. Most metals' empty p shells aren't projected on, so their neighbours' counts and shares take in part of that weight."]}, "run_times": {"this_property": ["Our DFT code, r²SCAN single point with density of states (26 atoms, 60 k-points, 616-point k-mesh for the density of states): 30 s on 16 vCPUs (AMD EPYC)."]}}